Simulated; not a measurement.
{"title": "On SnF₄(001), one Sn atom takes 4 NH₂ in exchange for the surface's halide", "sort": "ligand exchange", "process": "A model of a step in thermal atomic layer etching. Materials and reagents are varied systematically, so this pair needn't be a known or workable etch.", "surface": "SnF₄(001). The reacting atom is one of the top Sn atoms, chosen for its low coordination. It starts with 6 F as neighbours, of which 2 F are terminal.", "notation": "Each energy is that of its equation's right side less the left, so it's negative where energy is released. What isn't in square brackets is a gas.", "series": [{"series": "On fluorides and fluorinated surfaces, a metal atom takes 4 NH₂ in exchange for the surface's halide", "what_changes": "the surface", "here": "SnF₄(001)"}, {"series": "On SnF₄(001), one Sn atom takes 4 of an anionic ligand in exchange for the surface's halide", "what_changes": "the ligand", "here": "NH₂"}, {"series": "On SnF₄(001), one Sn atom takes one NH₂ after another", "what_changes": "their number", "here": 4}, {"series": "On fluorides and fluorinated surfaces, a metal atom takes as many NH₂ as its valence", "what_changes": "the surface", "here": "SnF₄(001)"}], "method": {"slab": "The slab was cut from the crystal, at r²SCAN+rVV10's lattice, as a stoichiometric and nonpolar one whose ending the learned potential PET-MAD chose. Both its sides were relaxed in r²SCAN+rVV10 before its lowest atoms were held. For this record DFT relaxed all but the 40 held atoms of the slab's 150 (Sn₃₀F₁₂₀), in a periodic cell of 12.84 by 12.84 Å at 90° (1.65 nm²) that is 30 Å high.", "dft": "Plane-wave PAW DFT in our DFT code, with a cutoff of 570 eV (around which the plane waves fade out), the Γ point alone, Gaussian smearing of 0.02 eV and a dipole correction. Each gas is one molecule in a box, at the same cutoff. Structures were converged on r²SCAN+rVV10's own forces, to 0.03 eV/Å unless a doubt says otherwise, by our optimiser, in which a learned potential only chooses the next point. Each energy is then a single point with a search for lower electronic states, magnetic ones included. The values in HSE06-D3(BJ), rev-vdW-DF2, RPBE and ωB97M-V are such single points on r²SCAN+rVV10's structures, and not those methods' own minima or saddles. RPBE has no dispersion term, so can put a state that dispersion binds, as it does a large adsorbed molecule, far too high.", "search": "Each changed surface was searched with the potential PET-MAD-S 1.6, learned from r²SCAN without spin, with D3(BJ) added, in 432 to 528 relaxations from random starts, short hot dynamics, ligands placed anew and hops of anions. Only forms in which every ligand is whole and bonded to the reacting atom, and no other metal atom has moved by over 1.6 Å, were counted. Those counts include a deeper search, from new starts and with more moves of anions, for the surface with 3 NH₂ on its Sn atom and 3 F fewer, the surface with 4 NH₂ on its Sn atom and 4 F fewer and the surface without its Sn atom and 4 F. The vacancy was also searched without the limit on moves, which gained 0.1 eV at most. Molecules' shapes and spins were searched with the learned potential OrbMol-v2. DFT relaxed the lowest one or few of each, and its own lowest is given. A lower form may exist.", "crystal": "The bulk crystal is SnF₄ in the space group I4/mmm, relaxed in r²SCAN+rVV10, with a 6×6×7 mesh of k-points."}, "known_errors": ["This sort missed our check against the temperatures at which chlorosilanes and TiCl₄ begin to etch fluoride powders, which tests only an order. Over 17 cases, the energy of an atom's whole removal from one flat face in r²SCAN+rVV10 put 28 of 38 like pairs (74%) in the measured order, where the mark was 75% and chance gives 50%. Those cases rest on seven slabs, and no other ligand or sort of surface was tested.", "A search with twice the effort and another seed led DFT to a form of one of the changed surfaces over 0.1 eV lower in 11 of 46 repeated cases (by up to 1.33 eV). Those repeats were made without any deeper search. On halides, slabs with 1.5 to 2.1 times the atoms changed 12 cases' energies by 0.076 eV on average (2.1% of their mean size), and by at most 0.22. VASP, on the same structures and where it found the same total moments, changed 26 cases' energies by 0.035 eV on average (1.3% of their mean size), and by at most 0.18. A finer k-mesh changed 24 cases' energies by 0.007 eV on average (0.2% of their mean size), and by at most 0.08.", "With two or more ligands on the atom, one search alone can miss a far lower form. ", "Molecules and crystals passed our check of the changes between like cases, against measured or tabulated enthalpies, which include the vibrations that these energies lack. r²SCAN+rVV10's mean errors, with their shares of the enthalpies' mean size, were 0.17 eV (5%) for 19 sublimations of halides, 0.10 eV (9%) for 13 gaseous dimers and adducts, 0.31 eV (33%) for 9 gas reactions that each exchange two to four F for Cl (half of it from InF₃ alone) and 0.33 eV (35%) for 4 reactions that form gaseous acetylacetonates. In the first two groups its values mostly lie above the enthalpies. On r²SCAN+rVV10's structures the four shares were 4, 8, 50 and 52% in HSE06-D3(BJ); 11, 10, 39 and 46% in rev-vdW-DF2; 43, 42, 41 and 53% in RPBE; 4, 5, 35 and 24% in ωB97M-V.", "Energies are electronic ones, extrapolated to no smearing, with no zero-point, thermal or entropy terms and no spin–orbit coupling. They hold for this slab and coverage, and the slab's size wasn't varied for this case.", "These are differences between minima. No barrier was calculated, nor any decomposition of the ligands, and each gas is the one written molecule, though some would condense or form larger ones."], "values": [{"quantity": "energy to take up the last ligand from its acid", "definition": "[the surface with 3 NH₂ on its Sn atom and 3 F fewer] + NH₃ → [the surface with 4 NH₂ on its Sn atom and 4 F fewer] + HF", "eV": {"r²SCAN+rVV10": 0.12, "HSE06-D3(BJ)": 0.19, "rev-vdW-DF2": -0.02, "RPBE": 0.51, "ωB97M-V": 0.08}, "agreement": "The 4 methods with dispersion lie on both sides of zero, and span 0.21 eV, or 175% of r²SCAN+rVV10's value. RPBE, without dispersion, has the same sign as r²SCAN+rVV10."}, {"quantity": "energy for the atom to leave with its ligands", "definition": "[the surface with 4 NH₂ on its Sn atom and 4 F fewer] → [the surface without its Sn atom and 4 F] + Sn(NH₂)₄", "eV": {"r²SCAN+rVV10": 6.35, "HSE06-D3(BJ)": 5.91, "rev-vdW-DF2": 5.62, "RPBE": 3.18, "ωB97M-V": 6.06}, "agreement": "The 4 methods with dispersion agree on the sign, and span 0.73 eV, or 11% of r²SCAN+rVV10's value. RPBE, without dispersion, has the same sign as r²SCAN+rVV10."}, {"quantity": "energy for the atom to leave as its plain halide", "definition": "[the starting surface] → [the surface without its Sn atom and 4 F] + SnF₄", "eV": {"r²SCAN+rVV10": 4.56, "HSE06-D3(BJ)": 4.04, "rev-vdW-DF2": 3.28, "RPBE": 1.47, "ωB97M-V": 4.3}, "agreement": "The 4 methods with dispersion agree on the sign, and span 1.28 eV, or 28% of r²SCAN+rVV10's value. RPBE, without dispersion, has the same sign as r²SCAN+rVV10."}, {"quantity": "energy of the whole removal from this site", "definition": "[the starting surface] + 4 NH₃ → [the surface without its Sn atom and 4 F] + Sn(NH₂)₄ + 4 HF", "eV": {"r²SCAN+rVV10": 6.84, "HSE06-D3(BJ)": 5.95, "rev-vdW-DF2": 5.36, "RPBE": 3.76, "ωB97M-V": 6.33}, "agreement": "The 4 methods with dispersion agree on the sign, and span 1.48 eV, or 22% of r²SCAN+rVV10's value. RPBE, without dispersion, has the same sign as r²SCAN+rVV10."}, {"quantity": "energy of the whole removal from the bulk crystal", "definition": "[one Sn atom's share of the bulk crystal] + 4 NH₃ → Sn(NH₂)₄ + 4 HF", "eV": {"r²SCAN+rVV10": 4.41, "HSE06-D3(BJ)": 3.65, "rev-vdW-DF2": 3.54, "RPBE": 2.58, "ωB97M-V": 3.99}, "agreement": "The 4 methods with dispersion agree on the sign, and span 0.87 eV, or 20% of r²SCAN+rVV10's value. RPBE, without dispersion, has the same sign as r²SCAN+rVV10."}], "notes": ["In the search for the surface with 4 NH₂ on its Sn atom and 4 F fewer, the learned potential met a form 0.13 eV below its own lowest, in which a ligand was no longer bonded to the reacting atom, and which DFT didn't calculate. That form was passed over, so the state may be metastable.", "With 4 NH₂, 1 NH₂ lies under the surface, and no way there was calculated. So that state's energy isn't that of binding on top."], "states": {"about": "All of these are r²SCAN+rVV10's, unless a key names another method. An atom's number is its place in the cell, and a bonded neighbour is any atom within about 1.3 times the sum of the covalent radii. A slab's gap and edges are those of the whole thin slab at its k-points, surface states and underside included, so they aren't the material's own. Where a molecule has no bound empty level, its LUMO is a state of its box. The dipole is the whole cell's, and is positive where its positive end is on top. Numbers differ from state to state. Positions are those of the reacting atom, its ligands and their bonded neighbours, or of the atoms around a vacancy, with the vacuum along +z.", "each": [{"state": "the starting surface", "formula": "Sn₃₀F₁₂₀", "bonded_neighbours_Å": {"Sn13": "F79 1.87, F80 1.89, F78 2.03, F83 2.03, F117 2.03, F92 2.03"}, "bonds_that_tie_it_to_the_surface_Å": {"Sn13": [2.03, 2.03, 2.03, 2.03]}, "bader_charges_e": {"Sn13": 2.87}, "gap_eV": {"r²SCAN+rVV10": 4.47, "HSE06-D3(BJ)": 5.94}, "band_edges_from_the_vacuum_eV": {"r²SCAN+rVV10": {"highest_filled": -11.32, "lowest_empty": -6.85}, "HSE06-D3(BJ)": {"highest_filled": -12.55, "lowest_empty": -6.61}}, "dipole_e_Å": 0.0, "positions_Å": "Sn13 6.42 0.00 15.54; F78 7.06 1.93 15.56; F79 6.42 0.00 17.41; F80 6.42 0.00 13.65; F83 8.35 -0.64 15.56; F92 5.78 -1.93 15.56; F117 4.49 0.64 15.56"}, {"state": "the surface with 3 NH₂ on its Sn atom and 3 F fewer", "formula": "Sn₃₀N₃H₆F₁₁₇", "other_starts_relaxed_by_dft_lie_higher_by_eV": [0.33], "bonded_neighbours_Å": {"Sn13": "F78 1.93, F79 1.93, F114 2.12, N151 2.14, N148 2.16, N154 2.17"}, "bonds_that_tie_it_to_the_surface_Å": {"Sn13": [2.12]}, "ligands'_bonds_to_metal_atoms_Å": ["NH₂: N148–Sn13 2.16, N148–Sn16 2.12", "NH₂: N151–Sn10 2.12, N151–Sn13 2.14", "NH₂: N154–Sn4 2.12, N154–Sn13 2.17"], "rise_from_its_starting_place_Å": 0.27, "bader_charges_e": {"Sn13": 2.59, "N148": -1.32, "N151": -1.31, "N154": -1.32, "sum over the ligands": -1.29}, "gap_eV": {"r²SCAN+rVV10": 3.66, "HSE06-D3(BJ)": 4.73}, "dipole_e_Å": 0.08}, {"state": "the surface with 4 NH₂ on its Sn atom and 4 F fewer", "formula": "Sn₃₀N₄H₈F₁₁₆", "other_starts_relaxed_by_dft_lie_higher_by_eV": [0.04, 0.24, 0.28, 0.55], "bonded_neighbours_Å": {"Sn13": "F78 1.93, F89 2.32, N153 2.15, N147 2.15, N150 2.18, N156 2.22"}, "bonds_that_tie_it_to_the_surface_Å": {"Sn13": [2.32]}, "ligands'_bonds_to_metal_atoms_Å": ["NH₂: N147–Sn13 2.15, N147–Sn16 2.25", "NH₂: N150–Sn10 2.19, N150–Sn13 2.18", "NH₂: N153–Sn4 2.15, N153–Sn13 2.15", "NH₂: N156–Sn12 2.07, N156–Sn13 2.22"], "rise_from_its_starting_place_Å": -0.7, "bader_charges_e": {"Sn13": 2.43, "N147": -1.28, "N150": -1.31, "N153": -1.3, "N156": -1.31, "sum over the ligands": -1.63}, "gap_eV": {"r²SCAN+rVV10": 3.58, "HSE06-D3(BJ)": 4.63}, "band_edges_from_the_vacuum_eV": {"r²SCAN+rVV10": {"highest_filled": -10.24, "lowest_empty": -6.66}, "HSE06-D3(BJ)": {"highest_filled": -11.05, "lowest_empty": -6.41}}, "dipole_e_Å": 0.17, "positions_Å": "Sn4 10.68 -1.50 16.01; Sn10 7.71 3.78 15.72; Sn12 8.95 1.26 11.68; Sn13 7.29 -0.17 14.84; Sn16 5.67 -3.79 15.70; F78 6.26 0.11 13.23; F89 7.80 -2.06 13.58; N147 5.82 -1.55 15.57; H148 5.52 -1.24 16.49; H149 5.02 -1.31 14.97; N150 6.88 1.75 15.77; H151 5.94 1.90 15.39; H152 6.70 1.61 16.77; N153 8.67 -0.82 16.36; H154 8.78 -0.09 17.07; H155 8.21 -1.61 16.82; N156 8.93 0.82 13.70; H157 9.75 0.22 13.81; H158 9.15 1.70 14.18"}, {"state": "NH₃", "formula": "NH₃", "bonded_neighbours_Å": {"H1": "N2 1.01"}, "bader_charges_e": {"H1": 0.35, "N2": -1.05}}, {"state": "HF", "formula": "HF", "bonded_neighbours_Å": {"H1": "F2 0.92"}, "bader_charges_e": {"H1": 0.72, "F2": -0.72}}, {"state": "the surface without its Sn atom and 4 F", "formula": "Sn₂₉F₁₁₆", "other_starts_relaxed_by_dft_lie_higher_by_eV": [0.0, 0.07, 0.16], "bonded_neighbours_Å": {"F82": "Sn4 1.90", "F78": "Sn21 1.90", "F77": "Sn10 1.86", "F79": "Sn20 1.90", "Sn21": "F113 1.88, F78 1.90, F114 1.92, F123 2.08, F112 2.10, F143 2.13", "Sn15": "F92 1.86, F93 1.88, F102 2.00, F124 2.01, F91 2.04", "Sn10": "F77 1.86, F70 1.88, F67 2.00, F68 2.01, F69 2.04", "Sn20": "F105 1.89, F79 1.90, F111 2.02, F75 2.03, F99 2.04, F110 2.04"}, "gap_eV": {"r²SCAN+rVV10": 3.42, "HSE06-D3(BJ)": 4.88}, "dipole_e_Å": 0.05, "positions_Å": "Sn10 7.72 16.62 15.20; Sn15 5.11 9.08 15.18; Sn20 5.14 15.41 11.73; Sn21 2.71 14.12 15.61; F77 7.22 15.30 16.40; F78 4.50 13.52 15.63; F79 5.30 15.49 13.62; F82 8.34 12.18 15.63"}, {"state": "Sn(NH₂)₄", "formula": "SnN₄H₈", "other_starts_relaxed_by_dft_lie_higher_by_eV": [0.09], "bonded_neighbours_Å": {"Sn1": "N5 2.03, N2 2.03, N11 2.03, N8 2.03"}, "bader_charges_e": {"Sn1": 2.15, "N2": -1.27, "N5": -1.27, "N8": -1.27, "N11": -1.27}, "homo_lumo_gap_eV": {"r²SCAN+rVV10": 4.73, "HSE06-D3(BJ)": 5.42}, "positions_Å": "Sn1 8.86 8.20 8.64; N2 6.88 8.03 9.04; H3 6.61 8.47 9.92; H4 6.29 8.42 8.32; N5 9.70 7.44 10.33; H6 9.34 6.52 10.57; H7 10.70 7.37 10.29; N8 9.89 9.94 8.42; H9 9.56 10.51 7.66; H10 9.89 10.51 9.26; N11 8.98 7.40 6.78; H12 9.93 7.35 6.43; H13 8.58 6.48 6.72"}, {"state": "SnF₄", "formula": "SnF₄", "bonded_neighbours_Å": {"Sn1": "F5 1.88, F4 1.88, F2 1.88, F3 1.88"}, "bader_charges_e": {"Sn1": 2.72, "F5": -0.68}}]}, "run_times": ["r²SCAN+rVV10 relaxation in our DFT code, with the learned potential PET-MAD choosing the steps, 17 runs (145 to 158 atoms): 55 to 212 s each on 16 vCPUs (AMD EPYC, AMD EPYC 9755, Intel Xeon).", "r²SCAN+rVV10 single point in our DFT code, with a search for lower electronic states, 17 runs (145 to 158 atoms): 74 to 433 s each on 16 vCPUs (AMD EPYC, AMD EPYC 9755, Intel Xeon).", "search for low forms with the learned potential PET-MAD and D3(BJ), 11 runs (145 to 158 atoms): 1,938 to 8,498 s each on 16 vCPUs (AMD EPYC, Intel Xeon).", "search for low forms with the learned potential PET-MAD and D3(BJ) (150 atoms): 3,029 s on 32 vCPUs (AMD EPYC).", "rev-vdW-DF2 single point in our DFT code, with a search for lower electronic states, 5 runs (145 to 158 atoms): 54 to 142 s each on 16 vCPUs (AMD EPYC, AMD EPYC 9755).", "RPBE single point in our DFT code, with a search for lower electronic states, 5 runs (145 to 158 atoms): 41 to 105 s each on 16 vCPUs (AMD EPYC, Intel Xeon).", "HSE06-D3(BJ) single point in our DFT code, with a search for lower electronic states, 2 runs (145 to 150 atoms): 19 to 20 s each on one H200.", "ωB97M-V single point in our DFT code, with a search for lower electronic states, 2 runs (145 to 150 atoms): 34 to 40 s each on one H200.", "HSE06-D3(BJ) single point in our DFT code, with a search for lower electronic states, 2 runs (156 to 158 atoms): 19 s each on one H100.", "ωB97M-V single point in our DFT code, with a search for lower electronic states, 2 runs (156 to 158 atoms): 44 to 52 s each on one H100.", "search for a molecule's low forms with the learned potential OrbMol-v2, 4 runs (2 to 13 atoms): 13 to 24 s each on 8 vCPUs (AMD EPYC, Intel Xeon).", "r²SCAN+rVV10 relaxation of a molecule in our DFT code, with the learned potential OrbMol-v2 choosing the steps, 5 runs (2 to 13 atoms): 12 to 48 s each on 16 vCPUs (AMD EPYC, Intel Xeon).", "r²SCAN+rVV10 single point of a molecule in our DFT code, with a search for lower electronic states, 5 runs (2 to 13 atoms): 32 to 81 s each on 8 vCPUs (AMD EPYC, AMD EPYC 9755, Intel Xeon).", "rev-vdW-DF2 single point of a molecule in our DFT code, with a search for lower electronic states, 4 runs (2 to 13 atoms): 18 to 50 s each on 8 vCPUs (AMD EPYC, Intel Xeon).", "RPBE single point of a molecule in our DFT code, with a search for lower electronic states, 4 runs (2 to 13 atoms): 9 to 29 s each on 8 vCPUs (AMD EPYC, AMD EPYC 9755, Intel Xeon).", "HSE06-D3(BJ) single point of a molecule in our DFT code, with a search for lower electronic states, 2 runs (2 to 4 atoms): 19 to 54 s each on 8 vCPUs (AMD EPYC, Intel Xeon).", "ωB97M-V single point of a molecule in our DFT code, with a search for lower electronic states, 2 runs (2 to 4 atoms): 66 to 191 s each on 8 vCPUs (AMD EPYC, Intel Xeon).", "HSE06-D3(BJ) single point of a molecule in our DFT code, with a search for lower electronic states (13 atoms): 23 s on one H100.", "ωB97M-V single point of a molecule in our DFT code, with a search for lower electronic states (13 atoms): 17 s on one H100.", "HSE06-D3(BJ) single point of a molecule in our DFT code, with a search for lower electronic states (5 atoms): 10 s on one H200.", "ωB97M-V single point of a molecule in our DFT code, with a search for lower electronic states (5 atoms): 13 s on one H200.", "HSE06-D3(BJ) single point in our DFT code, with a search for lower electronic states (145 atoms): 587 s on 16 vCPUs (Intel Xeon 6975P-C).", "ωB97M-V single point in our DFT code, with a search for lower electronic states (145 atoms): 1,337 s on 16 vCPUs (AMD EPYC).", "r²SCAN+rVV10 single point of the bulk crystal in our DFT code, with a search for lower electronic states (5 atoms): 7 s on 16 vCPUs (AMD EPYC).", "rev-vdW-DF2 single point of the bulk crystal in our DFT code, with a search for lower electronic states (5 atoms): 5 s on 16 vCPUs (AMD EPYC).", "RPBE single point of the bulk crystal in our DFT code, with a search for lower electronic states (5 atoms): 6 s on 16 vCPUs (AMD EPYC).", "HSE06-D3(BJ) single point of the bulk crystal in our DFT code, with a search for lower electronic states (5 atoms): 16 s on one H200.", "ωB97M-V single point of the bulk crystal in our DFT code, with a search for lower electronic states (5 atoms): 18 s on one H100."]}